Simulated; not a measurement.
{"formula": "Sr3Ni2As3", "space_group": "Cmcm", "property": "relaxed structure and formation energy", "method": {"name": "r²SCAN", "program": "dft", "known_error": "On compounds other than oxides and halides in our tests, it missed measured formation enthalpies by 0.06 eV per atom and volumes by 1.6% on average. Its competing phases and elements may have used any of our builds. Put on one zero, their energies agreed within 0.13 meV per atom in nine of ten, but about one magnetic run in fifty ended in another state."}, "notes": ["A learned potential took the relaxation's first steps, and DFT finished it. No distortion of lower symmetry was looked for, except any that an order of spins or orbitals brings, so the crystal may be unstable against one.", "The hull is built from a list of measured and predicted phases of these elements, in the same method. Most of those were relaxed by a learned potential and then loosely by DFT, which in a few left the potential's cell as it was.", "In our tests the cohesive energies of 22 transition metals missed by 0.4 eV per atom on average, and a compound carries its elements' errors in proportion.", "The states at the Fermi level are averaged over about 0.1 eV.", "A label such as Sr1 counts that element's sites, in the structure's order.", "Our list of phases has no other structure of this formula, so none was compared."], "values": {"formation_energy_eV_per_atom": -0.904, "energy_above_hull_meV_per_atom": 92, "cohesive_energy_eV_per_atom": 3.82, "band_gap_eV": 0.0, "states_at_fermi_level_per_eV_per_atom": 0.33, "unenhanced_sommerfeld_coefficient_mJ_per_K2_per_mol_of_atoms": 0.78, "density_g_per_cm3": 5.46, "volume_Å3_per_atom": 23.02, "magnetic_order": "none", "dimensions_of_bonding": 3, "is_polar": false, "nearest_neighbours_Å": {"Ni–As": 2.38, "Sr–As": 3.02}, "neighbours": {"Sr1": "5 As (2 at 3.02, 2 at 3.12 and 1 at 3.31 Å) and 4 Ni at 3.05 Å", "Sr2": "7 As at 3.09 to 3.42 Å and 4 Ni (1 at 3.22, 2 at 3.25 and 1 at 3.37 Å)", "Ni": "3 As (2 at 2.38 and 1 at 2.42 Å) and 2 Sr at 3.05 Å [NiAs₃ trigonal plane]", "As1": "2 Ni at 2.42 Å (112° apart) and 7 Sr (2 at 3.12, 1 at 3.31 and 4 at 3.42 Å)", "As2": "2 Ni at 2.38 Å, 1 As at 2.62 Å and 6 Sr at 3.02 to 3.35 Å"}, "shortest_distances_of_other_pairs_Å": {"Sr–Sr": 3.93}, "lowest_mixture_of_other_formulas": [{"formula": "Sr4As3", "space_group": "Pbam", "share_of_atoms": 0.583, "formation_energy_eV_per_atom": -1.353, "structure_is_from": "the Materials Project"}, {"formula": "SrNi5As3", "space_group": "Cmcm", "share_of_atoms": 0.375, "formation_energy_eV_per_atom": -0.551, "structure_is_from": "the Materials Project"}, {"formula": "Ni", "share_of_atoms": 0.042}], "energy_above_that_mixture_meV_per_atom": 92}, "structure": {"cell": {"a": 4.16, "b": 11.265, "c": 15.718}, "sites": [["Sr", "4c", 0, 0.0494, 0.25], ["Sr", "8f", 0, 0.3524, 0.0919], ["Ni", "8f", 0, 0.3647, 0.6224], ["As", "4c", 0, 0.7557, 0.25], ["As", "8f", 0, 0.0816, 0.0593]], "relaxed_in": "r²SCAN", "before_relaxation": {"source": "a calculated one from the Alexandria database", "space_group": "Cmcm", "cell": {"a": 4.19, "b": 11.34, "c": 15.822}, "sites": [["Sr", "4c", 0, 0.0505, 0.25], ["Sr", "8f", 0, 0.3522, 0.0922], ["Ni", "8f", 0, 0.364, 0.6218], ["As", "4c", 0, 0.7575, 0.25], ["As", "8f", 0, 0.0815, 0.0592]]}}, "notes_on_the_results": {"notes": ["Through its 5 As, Sr1 shares faces with 2 Sr, edges with 4 Sr and 4 Ni, and corners with 14 Sr (Sr–As–Sr 84 to 139°) and 2 Ni. Through its 7 As, Sr2 shares faces with 4 Sr, edges with 7 Sr and 4 Ni, and corners with 10 Sr and 6 Ni. Through its 3 As, Ni shares edges with 6 Sr, and corners with 7 Sr and 3 Ni (Ni–As–Ni 112 to 122°).", "The formation energy is relative to fcc Sr (ferromagnetic in r²SCAN, unlike the real metal; the moments lower that metal by about 8 meV per Sr atom), ferromagnetic fcc Ni and black As (not its usual form).", "No lower state came from starting with parallel spins."]}, "run_times": {"relaxation_and_ground_state": ["The learned potential PET-OMat, first guess at the structure, which DFT may not use (16 atoms): 9 s on 4 vCPUs (AMD EPYC).", "r²SCAN single point, 2 runs (16 atoms): 39 s (24 k-points, spin-polarised) and 49 s (120 k-points, light settings) on 4 vCPUs (Intel Xeon).", "r²SCAN single point, 3 runs (16 atoms): from 11 s (120 k-points, spin-polarised, light settings) to 18 s (288 k-points) on 16 vCPUs, summing to 45 s.", "r²SCAN relaxation (16 atoms, 120 k-points, 5 steps): 15 s on 16 vCPUs (Intel Xeon).", "r²SCAN single point with band energies (16 atoms, 180 k-points, bands at 130 k-points): 34 s on 16 vCPUs (Intel Xeon).", "Together these used 32 vCPU-minutes."]}}